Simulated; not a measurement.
{"formula": "AlCrSe3", "space_group": "Pnma", "property": "refractive index and optical absorption", "method": {"name": "r²SCAN by independent particles, moved to HSE06's gap, without excitons, local fields, phonons or spin–orbit coupling", "program": "dft", "known_error": "We have no test on magnets, and in our tests on 54 other crystals with direct gaps over 1.2 eV, it missed the refractive index measured below the gap by 3% on average."}, "notes": ["In a magnet one shift for all transitions is crude, and those within an ion's own shell, which colour many such crystals, are missing.", "HSE06 can open a false gap in a magnetic chalcogenide, pnictide or intermetallic compound of V, Cr, Fe, Co or Ni that is really a metal, or make a real gap far too wide: in one of our tests three times the measured one.", "The onsets share the error of HSE06's gap. In our tests on 44 magnetic insulators of 3d metals, HSE06 missed the measured gap, mostly an edge of absorption, by 0.7 eV on average, and was usually too wide.", "The remaining notes are on the crystal's structure and ground state.", "r²SCAN can choose the wrong magnetic order, or give one to a crystal that really has none."], "caution": "Some of these results are doubtful; see the notes after them.", "values": {"refractive_index_at_long_wavelengths": 2.66, "electronic_permittivity": 7.08, "refractive_index_at_589_nm": 3.22, "refractive_index_at_589_nm_by_polarisation": {"along a": 3.17, "along b": 3.38, "along c": 3.1}, "birefringence_at_long_wavelengths": 0.111, "birefringence_at_589_nm": 0.279, "abbe_number": null, "onset_of_direct_absorption_at_1_per_μm_eV": 2.07, "onset_above_band_gap_eV": 0.14, "onset_of_direct_absorption_at_10_per_μm_eV": 2.43, "direct_absorption_at_589_nm_per_μm": 1.9, "efficiency_of_an_ideal_solar_cell_0.5_μm_thick_by_direct_absorption_percent": 20.2}, "structure": {"cell": {"a": 10.248, "b": 3.756, "c": 12.445}, "sites": [["Al", "4c", 0.2324, 0.25, 0.2072], ["Cr", "4c", 0.4038, 0.25, 0.8897], ["Se", "4c", 0.2656, 0.25, 0.3947], ["Se", "4c", 0.4077, 0.25, 0.6802], ["Se", "4c", 0.4252, 0.25, 0.0961]], "relaxed_in": "r²SCAN", "starting_structure": "a guess, made by putting other elements into another crystal's structure, and relaxing or resizing it with learned potentials"}, "ground_state": {"method": "r²SCAN", "program": "dft", "energy_above_hull_meV_per_atom": 0, "magnetic_order": "ferromagnetic", "kind_of_order_is_decided_in_this_method": false}, "notes_on_the_results": {"notes": ["Every transition is moved up by 0.44 eV, which makes the least direct gap 1.93 eV, as in HSE06. That is also its band gap.", "The transition across r²SCAN's least direct gap, at Γ, is forbidden or nearly so: its Kane energy 2|p|²/m is under 0.01 eV. The first transition at that point whose mean Kane energy is 1 eV or more lies 0.18 eV higher.", "Some polarisation reaches 1 per μm at 2.04 eV, and at 2.16 eV all of them do, a spread of 0.12 eV. By axis, it is first reached at 2.04 eV along a, 2.07 eV along b and 2.16 eV along c.", "Up to 9 eV, the mean ε₂, smoothed, has peaks of 6.4 at 3.0 eV, 7.2 at 4.6 eV and 7.2 at 7.7 eV.", "Light of 589 nm lies above the direct gap, so the index there is the real part of a complex one, which we haven't tested and which can change fast with the wavelength. The mean index rises by 0.4098 from 656 to 486 nm, for an Abbe number of 5.4, which doesn't count, since the crystal absorbs at or near those wavelengths.", "Sunlight (AM1.5G) offers 16.3 mA/cm² above the band gap of 1.93 eV, of which a film 500 nm thick on a mirror, with no reflection at its front, absorbs 13.5. With only the radiative loss of a perfect absorber with that gap, a film's efficiency would be 20.2%.", "The remaining notes are on the crystal's structure and ground state.", "The magnetic order is undecided, since the lowest states are too close to rank with confidence.", "Without a U, the gap in r²SCAN of a compound with moments on an open d shell can be several times too narrow."]}, "run_times": {"this_property": ["HSE06 single point with band energies (20 atoms, 24 k-points, bands at 5 k-points, spin-polarised): 77 s on 32 vCPUs (AMD EPYC).", "PBEsol+U single point (20 atoms, 6 k-points, spin-polarised): 14 s on 4 vCPUs (AMD EPYC).", "HSE06 single point (20 atoms, 24 k-points, spin-polarised): 3.9 min on 32 vCPUs (AMD EPYC).", "r²SCAN single point with independent-particle optics, 2 runs (20 atoms, 84 k-points, spin-polarised): 78 s (1 k-point for the optics, 50 empty bands) and 19 min (108 empty bands) on 16 vCPUs (AMD EPYC).", "Together these used 8.3 vCPU-hours."]}}